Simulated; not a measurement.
{"formula": "La2Zn2Al3", "space_group": "C2/m", "property": "relaxed structure and formation energy", "method": {"name": "r²SCAN", "program": "dft", "known_error": "On alloys and other crystals with few anions or none in our tests, it missed measured formation enthalpies by 0.05 eV per atom and volumes by 1.5% on average. Its competing phases and elements may have used any of our builds. Put on one zero, their energies agreed within 0.13 meV per atom in nine of ten, but about one magnetic run in fifty ended in another state."}, "notes": ["A learned potential took the relaxation's first steps, and DFT finished it. No distortion of lower symmetry was looked for, except any that an order of spins or orbitals brings, so the crystal may be unstable against one.", "The hull is built from a list of measured and predicted phases of these elements, in the same method. Most of those were relaxed by a learned potential and then loosely by DFT, which in a few left the potential's cell as it was.", "The states at the Fermi level are averaged over about 0.1 eV.", "A label such as Al1 counts that element's sites, in the structure's order.", "The formation energy is relative to double hcp La, hcp Zn and fcc Al.", "Our list of phases has no other structure of this formula, so none was compared."], "values": {"formation_energy_eV_per_atom": -0.438, "energy_above_hull_meV_per_atom": 65, "cohesive_energy_eV_per_atom": 3.52, "band_gap_eV": 0.0, "states_at_fermi_level_per_eV_per_atom": 0.43, "unenhanced_sommerfeld_coefficient_mJ_per_K2_per_mol_of_atoms": 1.01, "density_g_per_cm3": 5.28, "volume_Å3_per_atom": 21.98, "magnetic_order": "none", "dimensions_of_bonding": 3, "is_polar": false, "nearest_neighbours_Å": {"Zn–Al": 2.63, "Al–Al": 2.65, "La–Al": 3.18}, "neighbours": {"La": "8 Al at 3.18 to 3.52 Å, 5 Zn at 3.20 to 3.45 Å and 3 La (2 at 3.67 and 1 at 3.98 Å)", "Zn": "5 Al (2 at 2.63, 1 at 2.77 and 2 at 2.94 Å) and 5 La at 3.20 to 3.45 Å", "Al1": "2 Al at 2.65 Å (180° apart), 4 Zn at 2.94 Å and 6 La (2 at 3.45 and 4 at 3.51 Å)", "Al2": "3 Zn (2 at 2.63 and 1 at 2.77 Å), 2 Al at 2.65 and 2.67 Å and 5 La (2 at 3.18, 2 at 3.37 and 1 at 3.52 Å)"}, "shortest_distances_of_other_pairs_Å": {"Zn–Zn": 3.78}, "lowest_mixture_of_other_formulas": [{"formula": "La6Zn7Al5", "space_group": "Cm", "share_of_atoms": 0.367, "formation_energy_eV_per_atom": -0.471, "structure_is_from": "our own calculations"}, {"formula": "LaZn2Al2", "space_group": "I4/mmm", "share_of_atoms": 0.357, "formation_energy_eV_per_atom": -0.507, "structure_is_from": "the Materials Project"}, {"formula": "LaAl2", "space_group": "Fd-3m", "share_of_atoms": 0.276, "formation_energy_eV_per_atom": -0.541, "structure_is_from": "the Materials Project"}], "energy_above_that_mixture_meV_per_atom": 65}, "structure": {"cell": {"a": 10.955, "b": 4.472, "c": 6.853, "beta": 113.57}, "sites": [["La", "4i", 0.3437, 0, 0.2222], ["Zn", "4i", 0.3517, 0, 0.7302], ["Al", "2a", 0, 0, 0], ["Al", "4i", 0.0934, 0, 0.4214]], "relaxed_in": "r²SCAN", "before_relaxation": {"source": "a calculated one from the Alexandria database", "space_group": "C2/m", "cell": {"a": 10.93, "b": 4.502, "c": 6.848, "beta": 113.03}, "sites": [["La", "4i", 0.3444, 0, 0.2233], ["Zn", "4i", 0.3523, 0, 0.7336], ["Al", "2a", 0, 0, 0], ["Al", "4i", 0.0936, 0, 0.4222]]}}, "notes_on_the_results": {"notes": ["No lower state came from starting with parallel or opposed spins."]}, "run_times": {"relaxation_and_ground_state": ["The learned potential PET-MAD, first guess at the structure, which DFT may not use (7 atoms): 15 s on 4 vCPUs (AMD EPYC).", "r²SCAN single point, 7 runs (7 atoms): from 9 s (240 k-points, light settings) to 23 s (240 k-points, spin-polarised, light settings) on 4 vCPUs (AMD EPYC), summing to 1.7 min.", "r²SCAN single point, 5 runs: from 8 s (7 atoms, 576 k-points) to 11 s (14 atoms, 120 k-points, spin-polarised, light settings) on 16 vCPUs (AMD EPYC), summing to 46 s.", "r²SCAN relaxation (7 atoms, 288 k-points, 5 steps): 10 s on 16 vCPUs (AMD EPYC).", "r²SCAN single point with band energies (7 atoms, 288 k-points, bands at 424 k-points): 7 s on 16 vCPUs (AMD EPYC).", "Together these used 25 vCPU-minutes."]}}